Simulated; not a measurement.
{"material": "amorphous Ta₉₄Te₆ oxide", "family": "optical oxide films and glasses", "design": {"base": "Ta", "second": "Te", "second_percent": 6, "third": null, "third_percent": 0, "fourth": null, "fourth_percent": 0}, "nominal_atomic_percent": {"O": 71.18, "Ta": 27.09, "Te": 1.73}, "method": "One cell of this glass, which learned potentials quenched from the melt and DFT then relaxed. One cell's values scatter about the glass's. Springs kept the hot anions from pairing. So fast a quench leaves more disorder than a real glass has, and the composition may really crystallise or unmix. VASP then calculated the cells in r²SCAN+rVV10 at one k-point, without spin. A cell counts as relaxed if no force is over 0.15 eV/Å. A learned potential proposes how the ions follow a strain or a field, and directions in which it slides are pinned. That can leave one cell's modulus a fifth too high. The moduli are Voigt's averages, an upper bound. Neighbours are counted within 1.32 times the cation's usual distance to its three nearest anions, and their means are over the cations. The mean bond length averages each kind of bond's median. The formation energy is from the elements' crystals and molecules, whose runs had their own cutoff and k-meshes, with no correction. The electrons' responses are plain r²SCAN's. The spectrum is of independent electrons on a finer mesh, with the empty bands raised by HSE06's shift. Tauc's line is fitted where α is 30,000 to 200,000 per cm, and no gap is given where it ends well below the cells' lowest transitions. The index is at 633 nm, from ε∞ in a finite field, with that spectrum's dispersion.", "check_against_measurements": {"summary": "Against measurements on dense films and bulk glasses of oxides and oxynitrides, this method's mean error, and its root-mean-square error in a change, were: density 1% low and 5% (45 cases); Young's modulus 18% low and 21% (29 cases); index 1% high and 3% (34 cases); dielectric constant κ 3% low and 37% (76 cases); Tauc gap 13% low and 23% (31 cases, and 1 with no value). Over amorphous materials of all sorts, they were 1% high and 2% for 50 bond lengths, and 1% high and 13% for 53 coordination numbers. No formation energy or thermal conductivity was compared.", "properties": {"density": {"bar": "met", "least_change_taken_as_resolved": "12%"}, "Young's modulus": {"bar": "missed, with an error in a change of 21% (23% among films), against a bar of 11% and 64% for predicting no change", "least_change_taken_as_resolved": "26%"}, "refractive index": {"bar": "missed, with an error in a change of 4.1% among films, against a bar of 3.5% and 19% for predicting no change", "least_change_taken_as_resolved": "7%"}, "dielectric constant κ": {"bar": "missed, with an error in a change of 37% (45% among films), against a bar of 15% and 90% for predicting no change", "least_change_taken_as_resolved": "57%"}, "Tauc gap": {"bar": "missed, with an error in a change of 23%, against a bar of 9% and 39% for predicting no change", "least_change_taken_as_resolved": "26%"}, "mean bond length": {"bar": "missed, with an error in a change of 2.7% among films, against a bar of 2% and 22% for predicting no change", "least_change_taken_as_resolved": "4%"}, "mean coordination number": {"bar": "missed, with an error in a change of 13% (15% among films), against a bar of 10% and 69% for predicting no change", "least_change_taken_as_resolved": "17%"}}}, "atoms_in_the_cell": {"O": 69, "Ta": 26, "Te": 2}, "density_g_per_cm3": 7.314, "youngs_modulus_gpa": 87.323, "mean_coordination": 5.393, "mean_bond_length_angstrom": 1.948, "formation_energy_ev_per_atom": -2.909, "static_dielectric_constant": 18.457, "refractive_index": 2.104, "tauc_gap_ev": 4.641, "bulk_modulus_gpa": 64.302, "shear_modulus_gpa": 34.28, "electronic_dielectric_constant": 4.239, "hse06_gap_between_levels_at_gamma_ev": 4.704, "failures": [], "structure_from_the_learned_potential": {"cubic_cell_side_angstrom": 11.139, "positions_angstrom": {"O": [[5.777, 2.026, 3.544], [9.373, 6.357, 9.318], [3.981, 5.783, 6.343], [1.908, 8.697, 10.458], [6.645, 9.669, 2.907], [3.728, 4.978, 3.763], [7.938, 10.958, 8.456], [3.155, 11.13, 0.04], [4.816, 4.424, 0.744], [6.917, 0.406, 4.853], [2.866, 6.993, 1.424], [5.35, 3.322, 6.023], [8.436, 3.653, 6.024], [5.162, 7.824, 5.278], [6.573, 7.953, 8.294], [0.159, 6.575, 2.125], [8.11, 8.977, 10.251], [0.965, 1.797, 7.24], [10.254, 4.266, 11.101], [5.069, 1.399, 9.599], [2.319, 10.368, 8.287], [9.465, 5.562, 3.804], [9.315, 0.345, 5.993], [7.393, 7.252, 4.423], [7.497, 4.377, 0.062], [10.983, 8.266, 8.543], [8.193, 9.097, 6.215], [0.897, 2.31, 11.12], [8.928, 11.059, 2.672], [4.442, 6.323, 9.925], [1.467, 6.738, 7.336], [3.985, 8.737, 3.26], [8.864, 1.891, 10.19], [0.834, 10.209, 5.158], [3.95, 8.096, 7.995], [3.121, 11.02, 3.781], [4.937, 10.015, 9.146], [5.392, 6.64, 2.258], [4.234, 0.863, 7.051], [8.518, 6.88, 1.528], [11.089, 1.689, 4.733], [1.782, 4.252, 5.947], [7.59, 1.925, 1.483], [1.029, 6.188, 10.683], [2.069, 7.514, 4.738], [5.255, 0.408, 1.753], [11.089, 4.577, 7.994], [5.808, 3.96, 8.93], [3.173, 9.338, 5.944], [2.174, 4.485, 1.381], [0.464, 0.512, 2.26], [6.77, 6.785, 10.535], [0.424, 10.853, 10.669], [9.686, 6.422, 6.377], [6.813, 1.691, 7.042], [3.469, 3.269, 7.514], [6.875, 4.393, 4.264], [1.358, 9.025, 2.314], [2.867, 1.879, 1.745], [10.064, 2.772, 1.967], [10.87, 10.781, 7.956], [1.985, 3.91, 9.489], [7.065, 6.052, 6.671], [8.367, 2.038, 3.874], [5.175, 9.03, 0.139], [3.282, 2.477, 4.483], [5.871, 9.861, 6.685], [10.446, 8.178, 0.198], [6.978, 0.016, 11.035]], "Ta": [[3.772, 5.473, 1.968], [10.111, 1.378, 3.17], [6.726, 7.896, 6.388], [7.595, 10.889, 6.573], [3.949, 1.364, 3.119], [1.488, 3.509, 7.67], [5.019, 10.945, 10.948], [7.079, 0.539, 2.801], [0.044, 0.381, 6.226], [5.862, 5.046, 10.45], [0.828, 9.738, 9.192], [2.975, 7.327, 6.454], [3.632, 4.071, 5.477], [2.247, 9.257, 3.944], [1.005, 4.329, 11.05], [7.029, 2.633, 5.152], [1.504, 0.797, 0.729], [8.149, 5.381, 5.247], [5.746, 8.081, 3.404], [1.193, 7.7, 0.746], [10.686, 6.455, 7.886], [8.808, 7.387, 10.787], [8.772, 3.058, 0.481], [4.036, 10.208, 7.398], [5.176, 2.349, 7.982], [5.266, 8.004, 9.635]], "Te": [[9.754, 7.209, 2.957], [8.64, 10.972, 10.195]]}}, "structure_relaxed_by_dft": {"cubic_cell_side_angstrom": 11.125, "positions_angstrom": {"O": [[5.774, 2.03, 3.55], [9.347, 6.385, 9.302], [4.009, 5.748, 6.343], [1.914, 8.708, 10.442], [6.627, 9.669, 2.902], [3.698, 4.939, 3.765], [7.903, 10.956, 8.464], [3.166, 0.024, 0.047], [4.748, 4.378, 0.732], [6.908, 0.411, 4.861], [2.827, 6.978, 1.408], [5.351, 3.305, 6.033], [8.465, 3.617, 6.034], [5.153, 7.767, 5.23], [6.565, 7.908, 8.248], [0.078, 6.608, 2.082], [8.034, 8.969, 10.218], [0.967, 1.785, 7.29], [10.198, 4.317, 11.104], [5.091, 1.372, 9.579], [2.319, 10.392, 8.243], [9.436, 5.567, 3.765], [9.313, 0.355, 5.978], [7.404, 7.271, 4.383], [7.451, 4.36, 0.094], [11.014, 8.258, 8.504], [8.217, 9.076, 6.2], [0.848, 2.339, 11.109], [8.929, 11.033, 2.693], [4.423, 6.318, 9.917], [1.493, 6.683, 7.323], [3.974, 8.701, 3.227], [8.878, 1.862, 10.194], [0.842, 10.195, 5.153], [3.955, 8.091, 7.97], [3.119, 10.993, 3.734], [4.953, 9.993, 9.128], [5.37, 6.591, 2.223], [4.273, 0.843, 7.016], [8.466, 6.974, 1.569], [11.094, 1.707, 4.754], [1.764, 4.246, 5.975], [7.596, 1.928, 1.501], [1.002, 6.209, 10.634], [2.066, 7.48, 4.719], [5.251, 0.436, 1.745], [11.071, 4.559, 8.081], [5.802, 3.939, 8.918], [3.194, 9.311, 5.904], [2.107, 4.496, 1.4], [0.479, 0.528, 2.263], [6.751, 6.761, 10.523], [0.443, 10.878, 10.651], [9.704, 6.387, 6.367], [6.833, 1.683, 7.036], [3.465, 3.235, 7.511], [6.886, 4.374, 4.274], [1.332, 9.019, 2.306], [2.87, 1.935, 1.742], [10.056, 2.782, 1.979], [10.81, 10.771, 7.965], [2.043, 3.929, 9.515], [7.061, 6.027, 6.625], [8.366, 2.033, 3.878], [5.184, 9.021, 0.152], [3.273, 2.429, 4.518], [5.883, 9.823, 6.641], [10.406, 8.217, 0.152], [6.997, 0.023, 11.066]], "Ta": [[3.736, 5.455, 1.966], [10.105, 1.38, 3.183], [6.728, 7.883, 6.334], [7.605, 10.864, 6.57], [3.949, 1.369, 3.105], [1.493, 3.504, 7.708], [5.03, 10.934, 10.931], [7.077, 0.54, 2.8], [0.062, 0.392, 6.23], [5.82, 5.023, 10.445], [0.838, 9.754, 9.172], [2.993, 7.291, 6.426], [3.608, 4.038, 5.483], [2.247, 9.236, 3.941], [0.98, 4.348, 11.032], [7.025, 2.616, 5.157], [1.513, 0.835, 0.73], [8.191, 5.334, 5.264], [5.74, 8.051, 3.353], [1.162, 7.717, 0.74], [10.69, 6.441, 7.902], [8.758, 7.394, 10.786], [8.766, 3.064, 0.483], [4.045, 10.172, 7.377], [5.186, 2.336, 7.958], [5.285, 7.989, 9.618]], "Te": [[9.707, 7.245, 2.99], [8.626, 10.948, 10.185]]}}, "run_times": ["melt and quench on the learned potential PET-MAD-S 1.6 (with VASP's single points, to correct its pressure), 6 runs (97 to 101 atoms): 4,918 to 5,365 s each on 4 vCPUs (Intel Xeon).", "r²SCAN+rVV10 relaxation in VASP, 6 runs (97 to 101 atoms): 374 to 3,073 s each on 16 vCPUs (AMD EPYC, Intel Xeon).", "r²SCAN response to a field in VASP, 4 runs (97 to 101 atoms): 1,515 to 3,553 s each on 16 vCPUs (AMD EPYC, Intel Xeon).", "r²SCAN response to a field in VASP (again, by damped steps, as the Born charges had missed their sum rule) (97 atoms): 3,094 s on 16 vCPUs (AMD EPYC).", "r²SCAN+rVV10 force constants in VASP, 4 runs (97 to 101 atoms): 616 to 845 s each on 16 vCPUs (AMD EPYC, Intel Xeon).", "r²SCAN+rVV10 elastic constants in VASP, 6 runs (97 to 101 atoms): 1,151 to 1,505 s each on 16 vCPUs (AMD EPYC).", "HSE06 levels in VASP, 4 runs (97 to 101 atoms): 242 to 378 s each on 16 vCPUs (AMD EPYC, Intel Xeon).", "r²SCAN optical spectrum in VASP, 4 runs (97 to 101 atoms): 435 to 1,385 s each on 16 vCPUs (AMD EPYC, Intel Xeon)."]}